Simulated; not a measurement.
{"formula": "HfZr3Ga2", "space_group": "Fmm2", "property": "surface energy and work function", "of": {"face": "(0 0 1)", "terminations": ["2 Zr, with Hf at 1.47 Å beneath it as cut", "Zr, with 2 Ga at 0.90 Å beneath it as cut"]}, "method": {"name": "r²SCAN on a slab", "program": "dft", "known_error": "In our r²SCAN tests, work functions were 0.2 eV too low on average and up to 0.7 (37 faces of 16 crystals), and five elements' mean surface energies within 21% of measurement; compounds' are untested."}, "notes": ["The surface stress is rough: in our test on one face of a metal, it went from 0.8 to 1.9 N/m with the mesh and the thickness.", "The cut breaks 23.6 Zr–Zr (3.40 to 3.59 Å), 15.7 Zr–Ga (2.89 Å) and 11.8 Hf–Zr (2.95 to 3.59 Å) bonds per nm², for the two new faces together.", "The slab's two sides differ, so its energy and stress are their means, and any pair of numbers is in the order of the terminations.", "The slab is bare and stoichiometric. A learned potential (PET-OMat) chose its cut and starting positions, from which r²SCAN relaxed it, with its middle held. A reconstruction may have been missed, and no other thickness was tried.", "The values leave out spin–orbit coupling."], "values": {"mean_surface_energy_J_per_m2": 2.03, "work_function_eV": [3.3, 3.27], "mean_tensile_surface_stress_averaged_over_directions_N_per_m": 1.5, "outer_atoms_move_out_from_slab_middle_A": [{"Zr": -0.12}, {"Zr": -0.28}]}, "structure": {"cell": {"a": 5.398, "b": 9.411, "c": 9.522}, "sites": [["Hf", "4a", 0, 0, 0], ["Zr", "4a", 0, 0, 0.3101], ["Zr", "8c", 0, 0.1529, 0.6545], ["Ga", "8b", 0.25, 0.25, 0.4047]], "relaxed_in": "r²SCAN", "starting_structure": "a calculated one from the Open Quantum Materials Database", "slab": {"atoms": 18, "thickness_A": 14.3, "surface_cell": {"a": 5.4, "b": 5.42, "gamma": 60.2}}}, "ground_state": {"method": "r²SCAN", "program": "dft", "energy_above_hull_meV_per_atom": 4, "magnetic_order": "none"}, "notes_on_the_results": {"notes": ["Another cut of this face gives 2.04 J/m², as the mean of its two sides."]}, "run_times": {"this_property": ["The learned potential PET-OMat, first guess at the structure, which DFT may not use (6 atoms): 9 s on 4 vCPUs (AMD EPYC).", "The learned potential PET-OMat, screening and relaxations of candidate slabs, 3 runs (at most 112 atoms): from 30 s (1 face) to 2.1 min (12 faces) on 16 vCPUs (AMD EPYC), summing to 3.2 min.", "r²SCAN relaxation in a fixed cell, 5 runs (49 k-points, cell with vacuum): from 16 s (18 atoms, 5 steps) to 3.0 min (24 atoms, 6 steps) on 16 vCPUs, summing to 6.8 min.", "r²SCAN single point, 7 runs: from 21 s (18 atoms, 121 k-points, cell with vacuum) to 2.4 min (24 atoms, 100 k-points, cell with vacuum) on 16 vCPUs, summing to 8.2 min.", "r²SCAN single point (6 atoms, 1,600 k-points): 2.4 min on 4 vCPUs (Intel Xeon).", "Together these used 5.1 vCPU-hours.", "These runs were for 5 cuts of its faces together."]}}